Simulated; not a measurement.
{"material": "an amorphous solid of 13.0% La₂O₃, 24.0% B₂O₃, 10.0% SiO₂, 53.0% MgO by moles", "nominal_atomic_percent": {"B": 14.95, "La": 8.1, "Mg": 16.51, "O": 57.32, "Si": 3.12}, "how_its_cells_were_made": "The learned potential PET-MAD-S 1.6 cooled 6 melts of about 98 atoms (starting temperature 2900 to 4400 K) at 79 to 120 K/ps, with its pressure corrected to DFT's, to 45% of their starting temperature, and then to 300 K in a few ps. VASP, in r²SCAN+rVV10 without spin, then relaxed each glass's atoms and volume at 0 K. Springs kept the hot anions from pairing. So fast a quench leaves more disorder than a real glass has, and the composition may really crystallise or unmix.", "cell": "Number 5 of 6. One cell's values scatter about the glass's.", "atoms_in_the_cell": {"B": 14, "La": 8, "Mg": 16, "O": 55, "Si": 3}, "structure": {"method": "A learned potential's quench, last relaxed in r²SCAN+rVV10 by our DFT code.", "cubic_cell_side_angstrom": 10.705, "positions_angstrom": {"B": [[0.34, 1.37, 7.96], [3.03, 2.2, 4.72], [0.13, 2.33, 2.56], [2.81, 9.45, 6.75], [1.76, 0.04, 4.06], [2.58, 6.68, 10.12], [2.7, 9.93, 1.95], [2.87, 6.59, 2.01], [6.8, 1.1, 6.76], [5.41, 5.64, 5.52], [8.48, 3.5, 10.2], [5.62, 5.59, 0.55], [9.24, 4.66, 5.72], [8.55, 1.22, 2.78]], "La": [[3.53, 3.75, 10.16], [6.75, 4.95, 8.14], [5.14, 8.31, 0.08], [0.96, 9.38, 9.66], [9.19, 10.13, 5.78], [8.14, 0.65, 9.78], [0.14, 4.76, 8.57], [4.04, 7.98, 4.45]], "Mg": [[4.65, 3.08, 6.3], [9.34, 7.01, 3.77], [0.72, 2.01, 10.61], [7.1, 9.93, 2.66], [6.49, 2.9, 1.26], [6.33, 5.29, 2.81], [5.18, 0.19, 4.86], [4.24, 0.26, 7.93], [0.54, 7.37, 6.45], [8.52, 5.78, 0.99], [9.28, 4.21, 3.29], [1.43, 4.81, 4.56], [3.15, 5.57, 7.3], [0.94, 4.96, 1.58], [10.62, 10.21, 2.32], [0.78, 2.47, 5.91]], "O": [[2.37, 6.16, 0.73], [9.48, 2.25, 3.02], [1.4, 5.63, 6.39], [8.97, 9.37, 8.53], [8.84, 0.0, 3.33], [8.62, 5.41, 4.75], [8.91, 4.62, 7.05], [4.32, 1.91, 4.58], [8.56, 8.2, 2.38], [5.13, 5.87, 10.01], [4.98, 10.54, 9.67], [3.85, 10.2, 1.2], [6.53, 6.47, 1.12], [7.86, 1.19, 7.6], [0.76, 3.49, 2.89], [9.8, 8.03, 5.36], [4.68, 6.41, 6.41], [5.14, 4.55, 1.3], [10.31, 3.89, 5.23], [2.7, 1.22, 10.17], [0.59, 10.16, 4.16], [2.44, 10.1, 7.9], [10.43, 7.27, 8.36], [9.73, 9.86, 0.58], [5.62, 9.4, 3.71], [0.58, 1.33, 1.78], [2.34, 5.84, 9.09], [4.03, 9.9, 6.19], [4.89, 1.95, 0.63], [2.84, 10.23, 3.32], [0.04, 0.83, 6.75], [9.43, 2.57, 10.44], [0.93, 2.63, 7.92], [1.57, 9.48, 1.4], [1.96, 1.29, 4.65], [2.27, 5.99, 3.07], [5.98, 4.45, 5.88], [7.42, 1.3, 2.03], [5.51, 1.51, 7.13], [5.49, 6.12, 4.24], [0.06, 0.76, 9.16], [10.03, 5.81, 2.28], [6.98, 0.5, 5.54], [7.73, 4.23, 2.09], [7.58, 7.07, 8.29], [8.78, 4.83, 9.96], [7.16, 3.1, 10.03], [2.63, 3.37, 5.31], [2.93, 7.97, 9.95], [8.94, 7.52, 10.49], [2.17, 8.41, 6.18], [4.15, 3.96, 7.99], [1.23, 3.88, 10.63], [7.19, 9.45, 0.62], [3.86, 7.5, 2.03]], "Si": [[4.1, 0.69, 0.07], [8.63, 8.71, 0.87], [8.91, 7.78, 8.79]]}}, "density": {"method": "The volume that VASP's r²SCAN+rVV10 gave after the learned potential's quench.", "known_error": "It was 4% from the measured density (root mean square) in 45 oxide glasses and dense films.", "g_per_cm3": 3.54}, "thermal_conductivity": {"method": "Calculated by the harmonic theory of Allen and Feldman, in r²SCAN+rVV10 without spin, by our plane-wave PAW DFT code. That relaxed the cell's atoms again at its volume, to 0.003 eV/Å, and found its force constants by perturbation theory, at 500 eV and Γ. They were interpolated to 4×4×4 wavevectors, with the long-ranged forces of the Born charges. A mode's diffusivity sums its couplings to the others by the heat flux, and we gave that sum's delta function a Gaussian's standard deviation of 1.4 meV, which is four spacings of the lower half of the modes. The modes have Bose–Einstein statistics, and the structure is frozen at every temperature. Anharmonicity, the long free paths of sound waves, any electrons' heat and a film's interfaces are left out.", "known_error": "It usually reads low, and it failed its check on films. For about 55 bulk oxide glasses at room temperature, it gave a median 0.8 of the measured value, and 0.65 to 1.1 for eight in ten. About a quarter of those were measured as diffusivities, which we multiplied by our own heat capacities. For 19 oxide and nitride films the median was 0.8 too, but that range was 0.5 to 1.6, and it predicted the changes between one laboratory's films no better than assuming none. In–Zn and In–Ga–Zn oxides read 0.45 to 0.75, and no oxide of Hf or Zr could be checked. Other temperatures are nearly unchecked, and the cold values can be much lower still, as Si₃N₄'s was at 100 K.", "at_300_k_w_per_m_k": 0.685, "along_x_y_and_z_at_300_k_w_per_m_k": [0.668, 0.672, 0.715], "by_temperature_w_per_m_k": {"100 K": 0.373, "150 K": 0.505, "200 K": 0.59, "250 K": 0.646, "300 K": 0.685, "400 K": 0.734, "500 K": 0.763, "600 K": 0.781}}, "dielectric_response": {"method": "Perturbation theory in r²SCAN+rVV10 by our DFT code, on a shifted 2×2×2 mesh, with the ions' part from the harmonic modes at Γ. One soft mode can dominate that part in a cell.", "known_error": "These weren't themselves checked against measurements. In 356 oxide cells both constants were a median 2% above those of a method in VASP, whose static constant erred by about 25% against measured oxides. That one was 1.6 to 1.8 times too high for five of nine films with much La or Zr, and only 0.4 to 0.6 of the four highest measured constants, those of Nb₂O₅, SrTa₂O₆, LaLuO₃ and a bismuth borate.", "electronic_dielectric_constant": 2.87, "static_dielectric_constant": 9.98, "mean_born_charges_e": {"B": 2.04, "La": 3.88, "Mg": 1.99, "O": -1.82, "Si": 2.94}}, "run_times": ["r²SCAN+rVV10 relaxation, perturbation theory with a field and Allen–Feldman sums in our DFT code (96 atoms): 444 s on 16 vCPUs (AMD EPYC)."]}